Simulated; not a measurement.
{"material": "Cmcm YSi(010) on P6₃/mmc Mo₂GaC(10-10)", "family": "joints between two conductors", "design": {"substrate": "Mo2GaC", "film": "YSi", "fit": 1}, "method": "One abrupt interface between two stoichiometric slabs in vacuum, at 0 K, with the film strained to the substrate. Indices are on the axes of each space group's standard setting. Each crystal was relaxed beforehand in r²SCAN+rVV10 in VASP. The learned potential PET-MAD ranked its faces and endings, and with D3 chose the arrangement, and but for magnetic metals and some other magnets set the film's thinning and inner displacements and each slab's far face, which DFT holds as they are. r²SCAN+rVV10 in our DFT code (PAW, 480 eV, dipole correction) relaxed up to 6 Å on each side of the interface, and the same atoms of each slab alone, for up to three pairs of endings. The values are those of the pair with the highest work of separation less the cost of its two cuts, which is the potential's less what the bare slabs gain in DFT.", "check_against_measurements": {"summary": "The works were compared with published values for 30 pairs. The 6 pairs of solid elements, whose values rest on estimated surface energies, were 0.27 J/m² off (root mean square), but the 24 of a metal on a carbide, nitride or boride, mostly measured as liquid drops and then raised by 28% (the median by which the solid metals' calculated surface energies exceed their liquids' measured surface tensions), were 1.3 J/m² too high on average, and their differences hardly beat predicting none (1.15 against 1.26 J/m²). The work functions of 41 faces, nearly all of elements, were 0.31 eV off, and 0.11 eV too low on average. Works between other compounds, and the distance, are unchecked. About a fifth of the library was added after this comparison: most of its magnets, ordered alloys and semimetals, every crystal of over 24 atoms, and those with Pr, Nd or a noble gas.", "properties": {"work of separation": {"bar": "missed, with an error in a change of 1.18 J/m², against a bar of 0.45 and 1.44 for predicting no change", "least_change_taken_as_resolved": "1.45 J/m²"}, "contact potential": {"bar": "missed, with an error in a change of 0.41 eV, against a bar of 0.30 and 0.82 for predicting no change", "least_change_taken_as_resolved": "0.45 eV"}}}, "warnings": ["Nothing tests how far the two crystals would react in time, or whether this interface could be grown. Other faces, endings or oxygen contents can give very different values."], "caution": "Some of these results are doubtful; see the notes after them.", "substrate": {"formula": "Mo2GaC", "space_group": "P6_3/mmc", "lattice_lengths_A": [3.046, 3.046, 13.104], "face": "(10-10)", "cells_in_the_ending": 1, "outer_planes_before_relaxing": "Ga, Mo₂ at 0.9 Å, C₂ at 1.8 Å, Mo₂Ga at 2.6 Å", "on_the_relaxed_bare_face": "each element's outermost atom lies at a depth of 0.0 Å for Ga, 1.0 Å for Mo and 1.5 Å for C", "bare_work_function_eV": 4.29}, "film": {"formula": "YSi", "space_group": "Cmcm", "lattice_lengths_A": [4.276, 10.526, 3.837], "face": "(010)", "cells_in_the_ending": 1, "outer_planes_before_relaxing": "Y, Si at 0.7 Å, Si at 2.3 Å, Y at 3.0 Å", "on_the_relaxed_bare_face": "each element's outermost atom lies at a depth of 0.0 Å for Y and 0.5 Å for Si", "note": "The lattice lengths are the unstrained crystal's, and the bare levels the strained film's.", "bare_work_function_eV": 2.45}, "fit": "7 cells of YSi(010) on 3 of Mo₂GaC(10-10), with [10-2] along [1-210], in 119.7 Å² and 204 atoms; the film is strained by +4.0% and +0.2% in the plane and −0.5% along its normal", "values": {"work_of_separation_J_per_m2": 1.61, "shortest_distance_across_A": 2.46, "contact_potential_eV": -1.84}, "standard_errors": {}, "definitions": {"work_of_separation_J_per_m2": "The energy to part the interface into two relaxed slabs, with the film still strained.", "shortest_distance_across_A": "The shortest distance between an atom of the substrate and one of the film.", "contact_potential_eV": "The film's work function less the substrate's, on the bare faces that join."}, "search": ["the learned potential PET-MAD, with D3's dispersion, relaxed 32 placings, and has a work of separation of 1.98 J/m² for this one", "Mo₂GaC ends, before relaxing and in one cell of its face, in Ga, Mo₂ at 0.9 Å, C₂ at 1.8 Å, Mo₂Ga at 2.6 Å", "YSi ends, before relaxing and in one cell of its face, in Y, Si at 0.7 Å, Si at 2.3 Å, Y at 3.0 Å"], "other_endings": [], "bonding": "shortest distance across 2.46 Å (Si–Ga, the film's atom first); contacts within 1.17 times their covalent radii and 0.7 Å of both atoms' shortest: Si–Ga 1.7 per nm² at 2.46–2.71 Å, Y–C 3.3 per nm² at 2.56–3.11 Å, Si–Mo 4.2 per nm² at 2.58–3.04 Å, Y–Ga 4.2 per nm² at 2.75–3.25 Å, Y–Mo 8.4 per nm² at 2.77–3.90 Å", "structure": {"cell_A": [[-9.138, 0.0, 0.0], [-3.046, -13.104, 0.0], [0.0, 0.0, 43.2]], "symbols": "Ga Mo Mo C C Mo Mo Ga Mo Mo Ga C C Mo Mo Ga Mo Mo Ga C C Mo Mo Ga Mo Mo Ga C C Mo Mo Ga Mo Mo Ga C C Mo Mo Ga Ga Mo Mo C C Mo Mo Ga Mo Mo Ga C C Mo Mo Ga Mo Mo Ga C C Mo Mo Ga Mo Mo Ga C C Mo Mo Ga Mo Mo Ga C C Mo Mo Ga Ga Mo Mo C C Mo Mo Ga Mo Mo Ga C C Mo Mo Ga Mo Mo Ga C C Mo Mo Ga Mo Mo Ga C C Mo Mo Ga Mo Mo Ga C C Mo Mo Ga Y Si Si Y Y Si Si Y Y Si Si Y Y Si Si Y Y Si Si Y Y Si Si Y Y Si Si Y Y Si Si Y Y Si Si Y Y Si Si Y Y Si Si Y Y Si Si Y Y Si Si Y Y Si Si Y Y Si Si Y Y Si Si Y Y Si Si Y Y Si Si Y Y Si Si Y Y Si Si Y Y Si Si Y", "substrate_atoms": 120, "positions_from_the_learned_potential_A": [[-6.09, -3.28, 7.45], [-7.61, -5.17, 8.56], [-7.62, -1.37, 8.56], [-3.05, -0.01, 8.99], [-6.09, -6.54, 8.99], [-7.62, -7.61, 9.97], [-7.61, -12.05, 9.97], [-7.62, -3.28, 10.32], [-9.14, -5.42, 10.97], [-9.14, -1.13, 10.97], [-9.13, -9.83, 10.51], [-7.62, -12.98, 11.75], [-7.62, -6.68, 11.75], [-6.09, -7.8, 12.7], [-6.09, -11.87, 12.69], [-6.09, -3.28, 12.71], [-7.62, -5.38, 13.52], [-7.62, -1.17, 13.52], [-7.62, -9.83, 13.52], [-3.05, 0.0, 14.4], [-6.09, -6.55, 14.4], [-7.62, -7.73, 15.28], [-7.62, -11.93, 15.28], [-7.62, -3.28, 15.28], [-9.14, -5.31, 16.12], [-9.15, -1.25, 16.12], [-9.16, -9.83, 16.06], [-4.55, -0.13, 17.05], [-7.61, -6.43, 17.05], [-6.1, -7.67, 17.89], [-6.08, -11.96, 17.86], [-6.11, -3.28, 18.24], [-7.67, -5.41, 18.82], [-7.61, -1.17, 18.84], [-7.88, -9.77, 18.41], [-6.05, -0.09, 19.81], [-9.16, -6.53, 19.9], [-7.53, -7.79, 20.26], [-7.56, -11.75, 20.06], [-9.01, -9.91, 21.21], [-3.04, -3.28, 7.45], [-4.57, -5.17, 8.56], [-4.57, -1.37, 8.56], [-9.14, -0.01, 8.99], [-3.05, -6.54, 8.99], [-4.57, -7.61, 9.97], [-4.57, -12.05, 9.97], [-4.57, -3.28, 10.32], [-6.09, -5.42, 10.97], [-6.09, -1.13, 10.97], [-6.09, -9.83, 10.51], [-4.57, -12.98, 11.75], [-4.57, -6.68, 11.75], [-3.05, -7.8, 12.7], [-3.05, -11.87, 12.69], [-3.05, -3.28, 12.71], [-4.57, -5.38, 13.52], [-4.57, -1.17, 13.52], [-4.57, -9.83, 13.52], [-0.0, 0.0, 14.4], [-3.05, -6.55, 14.4], [-4.57, -7.73, 15.28], [-4.57, -11.93, 15.28], [-4.57, -3.28, 15.28], [-6.09, -5.31, 16.12], [-6.1, -1.25, 16.1], [-6.24, -9.83, 15.9], [-1.53, -0.11, 17.06], [-4.57, -6.44, 17.06], [-3.03, -7.64, 17.91], [-3.04, -12.02, 17.92], [-3.01, -3.29, 18.19], [-4.57, -5.37, 18.79], [-4.56, -1.14, 18.8], [-4.48, -9.82, 17.7], [-3.07, -0.17, 19.86], [-6.11, -6.36, 19.77], [-4.61, -7.55, 20.55], [-4.62, -12.1, 20.62], [-5.81, -9.81, 19.82], [-9.13, -3.28, 7.45], [-1.52, -5.17, 8.56], [-1.52, -1.37, 8.56], [-6.09, -0.01, 8.99], [-9.14, -6.54, 8.99], [-10.66, -7.61, 9.97], [-10.66, -12.05, 9.97], [-1.53, -3.28, 10.32], [-3.05, -5.42, 10.97], [-3.05, -1.13, 10.97], [-3.04, -9.83, 10.51], [-10.66, -12.98, 11.75], [-10.66, -6.68, 11.75], [-9.14, -7.8, 12.7], [-9.14, -11.87, 12.69], [-9.14, -3.28, 12.71], [-1.52, -5.38, 13.52], [-1.52, -1.17, 13.52], [-10.66, -9.83, 13.52], [-6.09, 0.0, 14.4], [-9.14, -6.55, 14.4], [-10.66, -7.73, 15.28], [-10.66, -11.93, 15.28], [-1.52, -3.28, 15.28], [-3.05, -5.32, 16.12], [-3.03, -1.24, 16.11], [-2.87, -9.83, 15.88], [-7.65, -0.17, 17.07], [-1.55, -6.41, 17.07], [-9.17, -7.63, 17.87], [-9.17, -12.03, 17.81], [-9.17, -3.28, 18.24], [-1.49, -5.44, 18.86], [-1.54, -1.15, 18.79], [-10.57, -9.83, 18.5], [-9.15, -0.15, 19.85], [-3.04, -6.4, 19.83], [-10.75, -7.89, 20.33], [-10.62, -11.88, 20.2], [-3.31, -9.87, 20.36], [-3.06, -0.83, 35.75], [-5.88, -1.76, 35.18], [-4.14, -2.7, 33.62], [-6.97, -3.64, 32.92], [-4.14, -2.7, 30.62], [-7.84, -13.0, 29.95], [-5.23, -4.57, 28.36], [-5.88, -1.77, 27.7], [-3.04, -0.88, 25.36], [-5.88, -1.82, 24.63], [-4.13, -2.69, 23.09], [-6.94, -3.73, 22.13], [-5.23, -4.57, 35.75], [-8.06, -5.51, 35.18], [-6.32, -6.44, 33.62], [-9.15, -7.38, 32.92], [-6.32, -6.45, 30.62], [-6.97, -3.64, 29.95], [-7.41, -8.32, 28.36], [-8.06, -5.51, 27.7], [-5.26, -4.61, 25.24], [-8.12, -5.44, 24.72], [-6.06, -6.62, 22.65], [-9.15, -7.35, 22.67], [-7.41, -8.31, 35.75], [-10.23, -9.25, 35.18], [-8.5, -10.19, 33.62], [-11.33, -11.13, 32.92], [-8.49, -10.19, 30.62], [-9.15, -7.38, 29.95], [-9.58, -12.06, 28.36], [-10.24, -9.25, 27.7], [-7.34, -8.25, 25.43], [-10.19, -9.21, 24.91], [-8.54, -10.21, 23.59], [-11.32, -11.0, 22.8], [-9.58, -12.06, 35.75], [-3.27, -12.99, 35.18], [-7.63, -0.83, 33.62], [-1.32, -1.77, 32.92], [-7.62, -0.83, 30.62], [-11.32, -11.12, 29.95], [-8.71, -2.7, 28.36], [-3.27, -13.0, 27.7], [-9.57, -12.14, 25.48], [-3.25, -13.05, 24.74], [-7.59, -0.84, 23.14], [-1.18, -1.7, 22.14], [-8.71, -2.7, 35.75], [-2.4, -3.63, 35.18], [-9.8, -4.57, 33.62], [-3.49, -5.51, 32.92], [-9.8, -4.57, 30.62], [-1.31, -1.76, 29.95], [-1.75, -6.45, 28.36], [-2.4, -3.64, 27.7], [-8.69, -2.7, 25.36], [-2.4, -3.61, 24.62], [-9.75, -4.48, 23.19], [-3.25, -5.36, 22.11], [-1.75, -6.44, 35.75], [-4.58, -7.38, 35.18], [-2.84, -8.32, 33.62], [-5.67, -9.26, 32.92], [-2.84, -8.32, 30.62], [-3.49, -5.51, 29.95], [-3.92, -10.19, 28.36], [-4.58, -7.38, 27.7], [-1.82, -6.42, 25.33], [-4.61, -7.36, 24.6], [-3.06, -8.18, 22.75], [-5.87, -9.52, 22.56], [-3.93, -10.19, 35.75], [-6.75, -11.12, 35.18], [-5.01, -12.06, 33.62], [-7.84, -13.0, 32.92], [-5.01, -12.06, 30.62], [-5.66, -9.25, 29.95], [-3.05, -0.83, 28.36], [-6.75, -11.13, 27.7], [-3.91, -10.14, 25.39], [-6.7, -11.21, 24.81], [-4.92, -12.18, 23.17], [-7.87, -12.98, 22.49]], "relaxed_positions_A": [[-6.09, -3.28, 7.45], [-7.61, -5.17, 8.56], [-7.62, -1.37, 8.56], [-3.05, -0.01, 8.99], [-6.09, -6.54, 8.99], [-7.62, -7.61, 9.97], [-7.61, -12.05, 9.97], [-7.62, -3.28, 10.32], [-9.14, -5.42, 10.97], [-9.14, -1.13, 10.97], [-9.13, -9.83, 10.51], [-7.62, -12.98, 11.75], [-7.62, -6.68, 11.75], [-6.09, -7.8, 12.7], [-6.09, -11.87, 12.69], [-6.09, -3.28, 12.71], [-7.62, -5.38, 13.52], [-7.62, -1.17, 13.52], [-7.62, -9.83, 13.52], [-3.05, 0.0, 14.4], [-6.09, -6.55, 14.4], [-7.62, -7.73, 15.28], [-7.62, -11.93, 15.28], [-7.62, -3.28, 15.28], [-9.15, -5.33, 16.12], [-9.15, -1.23, 16.12], [-9.16, -9.82, 16.12], [-4.57, -0.11, 17.05], [-7.61, -6.43, 17.08], [-6.1, -7.69, 17.92], [-6.09, -11.96, 17.87], [-6.11, -3.27, 18.13], [-7.65, -5.38, 18.82], [-7.62, -1.18, 18.83], [-7.89, -9.79, 18.5], [-6.06, -0.08, 19.75], [-9.15, -6.52, 19.86], [-7.56, -7.78, 20.3], [-7.55, -11.8, 20.12], [-8.97, -9.91, 21.26], [-3.04, -3.28, 7.45], [-4.57, -5.17, 8.56], [-4.57, -1.37, 8.56], [-9.14, -0.01, 8.99], [-3.05, -6.54, 8.99], [-4.57, -7.61, 9.97], [-4.57, -12.05, 9.97], [-4.57, -3.28, 10.32], [-6.09, -5.42, 10.97], [-6.09, -1.13, 10.97], [-6.09, -9.83, 10.51], [-4.57, -12.98, 11.75], [-4.57, -6.68, 11.75], [-3.05, -7.8, 12.7], [-3.05, -11.87, 12.69], [-3.05, -3.28, 12.71], [-4.57, -5.38, 13.52], [-4.57, -1.17, 13.52], [-4.57, -9.83, 13.52], [0.0, 0.0, 14.4], [-3.05, -6.55, 14.4], [-4.57, -7.73, 15.28], [-4.57, -11.93, 15.28], [-4.57, -3.28, 15.28], [-6.1, -5.33, 16.12], [-6.11, -1.24, 16.1], [-6.21, -9.83, 16.02], [-1.54, -0.11, 17.1], [-4.59, -6.44, 17.09], [-3.03, -7.6, 17.94], [-3.05, -12.04, 17.93], [-3.03, -3.29, 18.1], [-4.59, -5.34, 18.79], [-4.56, -1.16, 18.8], [-4.44, -9.82, 17.9], [-3.05, -0.21, 19.89], [-6.1, -6.4, 19.73], [-4.59, -7.54, 20.58], [-4.64, -12.15, 20.69], [-5.85, -9.83, 19.96], [-9.13, -3.28, 7.45], [-1.52, -5.17, 8.56], [-1.52, -1.37, 8.56], [-6.09, -0.01, 8.99], [-9.14, -6.54, 8.99], [-10.66, -7.61, 9.97], [-10.66, -12.05, 9.97], [-1.53, -3.28, 10.32], [-3.05, -5.42, 10.97], [-3.05, -1.13, 10.97], [-3.04, -9.83, 10.51], [-10.66, -12.98, 11.75], [-10.66, -6.68, 11.75], [-9.14, -7.8, 12.7], [-9.14, -11.87, 12.69], [-9.14, -3.28, 12.71], [-1.52, -5.38, 13.52], [-1.52, -1.17, 13.52], [-10.66, -9.83, 13.52], [-6.09, 0.0, 14.4], [-9.14, -6.55, 14.4], [-10.66, -7.73, 15.28], [-10.66, -11.93, 15.28], [-1.52, -3.28, 15.28], [-3.05, -5.33, 16.12], [-3.05, -1.23, 16.13], [-2.91, -9.83, 15.95], [-7.64, -0.15, 17.07], [-1.54, -6.4, 17.1], [-9.16, -7.62, 17.89], [-9.17, -12.02, 17.82], [-9.16, -3.28, 18.14], [-1.5, -5.41, 18.89], [-1.54, -1.18, 18.82], [-10.66, -9.82, 18.61], [-9.17, -0.14, 19.85], [-3.06, -6.4, 19.81], [-10.74, -7.88, 20.38], [-10.64, -11.89, 20.23], [-3.34, -9.87, 20.63], [-3.02, -0.84, 35.85], [-5.85, -1.78, 35.28], [-4.11, -2.71, 33.72], [-6.94, -3.65, 33.02], [-4.11, -2.72, 30.72], [-7.81, -13.01, 30.05], [-5.2, -4.59, 28.46], [-5.85, -1.78, 27.8], [-3.02, -0.9, 25.47], [-5.85, -1.84, 24.77], [-4.11, -2.7, 23.2], [-6.9, -3.72, 22.27], [-5.2, -4.58, 35.85], [-8.02, -5.52, 35.28], [-6.29, -6.46, 33.72], [-9.12, -7.4, 33.02], [-6.28, -6.46, 30.72], [-6.94, -3.65, 30.05], [-7.37, -8.33, 28.46], [-8.03, -5.53, 27.8], [-5.21, -4.63, 25.36], [-8.08, -5.46, 24.84], [-6.05, -6.59, 22.65], [-9.13, -7.35, 22.76], [-7.37, -8.33, 35.85], [-10.2, -9.26, 35.28], [-8.46, -10.2, 33.72], [-11.29, -11.14, 33.02], [-8.46, -10.2, 30.72], [-9.11, -7.39, 30.05], [-9.55, -12.08, 28.46], [-10.2, -9.27, 27.8], [-7.31, -8.27, 25.53], [-10.17, -9.21, 25.02], [-8.51, -10.2, 23.66], [-11.26, -11.05, 22.91], [-9.55, -12.07, 35.85], [-3.24, -13.01, 35.28], [-7.59, -0.84, 33.72], [-1.28, -1.78, 33.02], [-7.59, -0.84, 30.72], [-11.29, -11.14, 30.05], [-8.68, -2.72, 28.46], [-3.24, -13.01, 27.8], [-9.54, -12.15, 25.58], [-3.25, -13.06, 24.84], [-7.57, -0.86, 23.22], [-1.19, -1.72, 22.21], [-8.68, -2.71, 35.85], [-2.37, -3.65, 35.28], [-9.77, -4.59, 33.72], [-3.46, -5.53, 33.02], [-9.77, -4.59, 30.72], [-1.28, -1.78, 30.05], [-1.71, -6.46, 28.46], [-2.37, -3.65, 27.8], [-8.68, -2.72, 25.47], [-2.38, -3.63, 24.73], [-9.73, -4.5, 23.28], [-3.23, -5.33, 22.12], [-1.72, -6.46, 35.85], [-4.54, -7.39, 35.28], [-2.8, -8.33, 33.72], [-5.63, -9.27, 33.02], [-2.8, -8.33, 30.72], [-3.45, -5.52, 30.05], [-3.89, -10.2, 28.46], [-4.54, -7.4, 27.8], [-1.78, -6.42, 25.44], [-4.57, -7.38, 24.65], [-3.05, -8.21, 22.75], [-5.83, -9.5, 22.68], [-3.89, -10.2, 35.85], [-6.72, -11.14, 35.28], [-4.98, -12.07, 33.72], [-7.81, -13.01, 33.02], [-4.98, -12.08, 30.72], [-5.63, -9.27, 30.05], [-3.02, -0.84, 28.46], [-6.72, -11.14, 27.8], [-3.89, -10.15, 25.49], [-6.67, -11.21, 24.91], [-4.9, -12.17, 23.25], [-7.86, -13.0, 22.6]], "largest_force_eV_per_A": 0.02}, "notes_on_the_results": {"warnings": ["The joined cell has rearranged, moving an atom of Ga in Mo₂GaC by 1.5 Å, and another search could end elsewhere."]}, "run_times": ["structure search with the learned potential PET-MAD and D3 (204 atoms): 321 s on 16 vCPUs (AMD EPYC).", "r²SCAN+rVV10 relaxation of a slab in our DFT code, 2 runs (120 to 204 atoms): 344 to 888 s each on 16 vCPUs (Intel Xeon).", "r²SCAN+rVV10 single point of a slab in our DFT code (204 atoms): 376 s on 60 vCPUs (Intel Xeon).", "r²SCAN+rVV10 single point of a slab in our DFT code (120 atoms): 263 s on 16 vCPUs (Intel Xeon).", "r²SCAN+rVV10 relaxation of a slab in our DFT code (84 atoms): 248 s on 16 vCPUs (Intel Xeon).", "r²SCAN+rVV10 single point of a slab in our DFT code (84 atoms): 383 s on 16 vCPUs (Intel Xeon)."]}